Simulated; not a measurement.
{"formula": "Na2Gd2MgSi4O12F2", "space_group": "P2_1/c", "property": "magnetic ordering temperature, exchange couplings and magnons", "method": {"name": "r²SCAN fit to collinear orders' energies, with a classical Monte Carlo", "program": "The DFT code and UppASD 6.0.2", "known_error": "Our tests had too few crystals with such spins to give its error."}, "notes": ["These values belong to the calculated collinear order, which may well not be the real one, and another order would have others.", "The couplings are from the energies of collinear orders, with the relaxed crystal held. 14 runs were made, in cells of up to 92 atoms. The k-meshes have 12 to 24 points.", "The model leaves out anisotropy, which can hold a collinear order against a small gain.", "The Curie–Weiss temperature is much rougher than an ordering temperature, and can have the wrong sign where couplings compete.", "A coupling's neighbours are the number of such pairs that an atom of its first site has, on average.", "With the same couplings, quantum spins S would have mean-field and Curie–Weiss temperatures (S + 1)/S times as large as these classical ones.", "The model leaves out the spins' dipolar energy, which matters where they order at a few kelvin.", "The remaining notes are on the crystal's structure and ground state.", "The gap in r²SCAN is typically 20 to 30% too narrow, by our tests.", "r²SCAN can choose the wrong magnetic order, or give one to a crystal that really has none."], "caution": "Some of these results are doubtful; see the notes after them.", "structure": {"cell": {"a": 5.164, "b": 7.498, "c": 14.364, "beta": 90.23}, "sites": [["Na", "4e", 0.5009, 0.0392, 0.7886], ["Gd", "4e", 0.4855, 0.2291, 0.5428], ["Mg", "2a", 0, 0, 0], ["Si", "4e", 0.0241, 0.7402, 0.814], ["Si", "4e", 0.0373, 0.6291, 0.1148], ["O", "4e", 0.1398, 0.5409, 0.8466], ["O", "4e", 0.1383, 0.238, 0.9463], ["O", "4e", 0.1465, 0.7284, 0.2098], ["O", "4e", 0.1652, 0.6257, 0.3856], ["O", "4e", 0.2856, 0.2426, 0.6865], ["O", "4e", 0.2869, 0.5566, 0.0585], ["F", "4e", 0.3371, 0.5388, 0.5615]], "relaxed_in": "r²SCAN", "starting_structure": "a measured one from the Crystallography Open Database"}, "values": {"neel_temperature_K": null, "mean_field_temperature_K": null, "curie_weiss_temperature_K": -2.6, "model_keeps_the_order": false, "magnon_bandwidth_meV": null, "mean_spins_with_what_they_induce_μB": {"Gd": 7.0}, "chief_couplings": [{"pair": "Gd–Gd", "distance_Å": 3.65, "neighbours": 1, "spins": "opposed", "J_meV": -0.78}, {"pair": "Gd–Gd", "distance_Å": 4.25, "neighbours": 1, "spins": "opposed", "J_meV": 0.13}, {"pair": "Gd–Gd", "distance_Å": 5.16, "neighbours": 2, "spins": "parallel", "J_meV": -0.01}, {"pair": "Gd–Gd", "distance_Å": 6.2, "neighbours": 1, "spins": "opposed", "J_meV": -0.01}, {"pair": "Gd–Gd", "distance_Å": 6.57, "neighbours": 1, "spins": "opposed", "J_meV": 0.0}]}, "ground_state": {"method": "r²SCAN", "program": "dft", "energy_above_hull_meV_per_atom": 0, "magnetic_order": "antiferromagnetic", "kind_of_order_is_decided_in_this_method": false}, "notes_on_the_results": {"notes": ["They are fitted to E = −Σ J e·e over pairs of unit vectors, so a positive J favours parallel spins. There are 7 couplings, out to 7.2 Å, which take in those of longer bonds. Of the couplings, 2 are too small to tell from none, and taken as none. The fit has no separate term for 2 bonds within that reach, the shortest at 6.45 Å, so their couplings are either missing or taken in by others. The fit misses the energies by 0.00 meV per spin, where those energies span 0.92 meV per spin. One of the orders lies 0.13 meV per spin below the calculated order.", "All of one atom's couplings add up to: Gd +0.65 meV. In such a sum each counts as positive where it favours this order. In the model, parallel spins lie 0.67 meV per spin above this order, with the structure held.", "Cooled in UppASD, the model ends in a spiral or canted state, 0.13 meV per spin below this order. That gain is 28.7% of the cooled state's energy. In that state the Gd–Gd pairs at 4.25 Å that are opposed in this order have a mean cosine of +1.00, and the Gd–Gd pairs at 5.16 Å that are parallel in this order have a mean cosine of −1.00.", "In a classical Monte Carlo (UppASD) the cooled state orders at 0.22 K, against 3.5 K in mean field. Since that state isn't the collinear order that was calculated, neither of its temperatures is given as a value. Its couplings of over a twentieth of the strongest join the spins only into chains. The Monte Carlo's figure then rests on what little holds the order together, and on the shape of the sample that was simulated, so it isn't given as a value. Whether and where the real crystal orders would also depend on quantum fluctuations and on the anisotropy, which is left out.", "The remaining notes are on the crystal's structure and ground state.", "The magnetic order is undecided, since the lowest states are too close to rank with confidence."]}, "run_times": {"this_property": ["r²SCAN single point, 14 runs (spin-polarised): from 22 s (46 atoms, 24 k-points) to 38 s (92 atoms, 15 k-points) on 16 vCPUs (AMD EPYC), summing to 6.8 min.", "UppASD, classical Heisenberg Monte Carlo temperature scan with the model's ground state (4 spins and 12 couplings per cell, supercells of some thousands of spins): 27 s on 16 vCPUs (AMD EPYC).", "Together these used 1.9 vCPU-hours."]}}